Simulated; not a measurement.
{"formula": "La15In4Sn", "space_group": "P4/mmm", "property": "magnetic ground state among collinear orders", "method": {"name": "r²SCAN", "program": "dft", "known_error": "On metals with no moment on V to Ni or in an f shell in our tests, it told rightly whether a magnet has a net moment or is an antiferromagnet in 4 of 7, gave moments to 7 of 18 that have no magnetic order, and made weak magnets' moments several times too large. Its competing phases and elements may have used any of our builds. Put on one zero, their energies agreed within 0.13 meV per atom in nine of ten, but about one magnetic run in fifty ended in another state."}, "notes": ["The moments are spins alone, and a site's is that within a sphere whose radius is about 0.4 of its atom's shortest bond.", "A label such as La1 counts that element's sites, in the structure's order."], "caution": "Some of these results are doubtful; see the notes after them.", "structure": {"cell": {"a": 5.077, "c": 25.332}, "sites": [["La", "1a", 0, 0, 0], ["La", "2e", 0, 0.5, 0.5], ["La", "2g", 0, 0, 0.201], ["La", "2g", 0, 0, 0.3983], ["La", "4i", 0, 0.5, 0.0987], ["La", "4i", 0, 0.5, 0.2993], ["In", "2h", 0.5, 0.5, 0.1995], ["In", "2h", 0.5, 0.5, 0.4001], ["Sn", "1c", 0.5, 0.5, 0]], "relaxed_in": "r²SCAN", "starting_structure": "a calculated one from the Alexandria database"}, "values": {"magnetic_order": "ferrimagnetic", "kind_of_order_is_decided_in_this_method": false, "net_moment_μB_per_formula_unit": 1.25, "magnetisation_T": 0.022, "site_moments_μB": {"La1": 0.21, "La2": -0.11, "La3": 0.17, "La4": -0.15, "La5": 0.15, "La6": 0.03, "Sn": -0.04}, "spin_polarisation_at_fermi_level_percent": -1, "list_of_orders": [{"order": "the ground state's order (spins opposed in all of the La3–La4 pairs at 5.00 Å)", "energy_meV_per_magnetic_atom": 0}, {"order": "no moments", "energy_meV_per_magnetic_atom": 0.2}]}, "ground_state": {"method": "r²SCAN", "program": "dft", "energy_above_hull_meV_per_atom": 4}, "notes_on_the_results": {"notes": ["By their coarse meshes of k-points, the list's energies can be several meV off.", "The polarisation is averaged over about 0.1 eV, and is negative since it favours the minority spin.", "The magnetic order is undecided, since the lowest states are too close to rank with confidence. One of them has no moments, and the values are for another. Spins are parallel out to 3.63 Å, and opposed in all of the La3–La4 pairs at 5.00 Å and in none of the La1–La1 pairs at 5.08 Å. DFT often gives a metal weak moments that the real one lacks, so this one's may not be real.", "No state is clearly lower than this one, of those found from 76 collinear starts. The list's distances and energies, per magnetic atom, are from rougher runs with fewer k-points, on the structure relaxed from parallel spins. With the full k-points, and relaxed only where that promised a gain, the best other state whose large spins aren't parallel, which has no moments, lies 1.4 meV per magnetic atom higher. One rougher run, whose opposed spins are slight within the atomic spheres, ended 0.2 meV per magnetic atom below parallel spins, and isn't counted among the other states. The atoms that count as magnetic here are 73% of the La.", "Its bands and formation energy have no values with spin–orbit coupling, since the further runs for that didn't find the crystal's magnetic state again.", "The sizes of their spin moments in μB with the coupling, and in brackets without it, are: La 0.06 to 0.20 (0.06 to 0.19), net 2.08 (2.07) per formula unit."]}}